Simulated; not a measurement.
{"formula": "CsCu3O2", "space_group": "P-3m1", "property": "Bader charges", "method": {"name": "r²SCAN, with Bader's analysis of the density", "program": "our DFT code", "known_error": "In our tests on over 100 crystals, our DFT code's and VASP's mean charges of an element differed by 0.01 e in the median, and by about 0.3 e at most, in perchlorates, where our DFT code's match a calculation with all the electrons."}, "notes": ["A Bader charge is not an oxidation state: in a salt it's usually smaller, and in an alloy it also counts how the atoms share the space.", "Our own script averages the atoms' charges, and gives any maximum of the density on a bond between two like atoms of a non-metal or metalloid to those atoms.", "The remaining notes are on the crystal's structure and ground state.", "r²SCAN puts Cu's and Ag's filled d levels too high, so such a compound's gap is typically 0.8 to 1.5 eV too narrow, and can close."], "values": {"mean_charges_e": {"Cs": 0.84, "Cu": 0.47, "O": -1.12}, "mean_basin_volumes_Å3": {"Cs": 38.5, "Cu": 18.6, "O": 16.0}}, "structure": {"cell": {"a": 5.106, "c": 5.59}, "sites": [["Cs", "1a", 0, 0, 0], ["Cu", "3f", 0.5, 0, 0.5], ["O", "2d", "1/3", "2/3", 0.3047]], "relaxed_in": "r²SCAN", "starting_structure": "a measured one from the Crystallography Open Database"}, "ground_state": {"method": "r²SCAN", "program": "our DFT code", "energy_above_hull_meV_per_atom": 0, "magnetic_order": "none"}, "run_times": {"this_property": ["Our DFT code, r²SCAN single point with Bader charges (6 atoms, 448 k-points): 9 s on 4 vCPUs (AMD EPYC)."]}}